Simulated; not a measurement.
{"formula": "Al2Si2O7", "space_group": "C2/c", "property": "point defect", "of": {"defect": "Mg on Al's site"}, "method": {"name": "HSE06 supercell at one k-point, with the atoms held where r²SCAN left them after a search in PBEsol, and corrected for its size", "program": "VASP 6.6.1, with our DFT code for the band gap and the permittivities, and pydefect 0.10.1 for the correction", "known_error": "Only two deep acceptors' levels were checked, which were 0.06 and 0.13 eV deeper than measured; it binds localised holes less deeply than our study in r²SCAN, by up to 2 eV in the widest gaps."}, "notes": ["Charges from +1 to −1 were calculated, in a supercell of 88 atoms whose images lie 9.5 Å apart. There, at one mean-value k-point, away from Γ, VASP relaxed nine defect structures with PBEsol, and then, with r²SCAN, the best at each charge that the defect held. A relaxation stops, often at its first step in the second functional, once it is predicted to gain under 4 meV more in the first or 8 meV in the second, and that gain is counted. One that runs out of steps may have up to 50 meV left. The size correction (after Kumagai and Oba) uses a static permittivity of 5.7 to 7.1 by axis.", "Only the nearest neighbours are listed, so longer bonds may be left out.", "The remaining notes are on the crystal's structure and ground state.", "The gap in r²SCAN is typically 20 to 30% too narrow, by our tests."], "caution": "Some of these results are doubtful; see the notes after them.", "structure": {"cell": {"a": 6.91, "b": 7.656, "c": 9.4, "beta": 111.5}, "sites": [["Al", "8f", 0.1753, 0.0743, 0.4782], ["Si", "8f", 0.2386, 0.2533, 0.7953], ["O", "4e", 0, 0.6817, 0.25], ["O", "8f", 0.1078, 0.0901, 0.1055], ["O", "8f", 0.2144, 0.4209, 0.106], ["O", "8f", 0.2192, 0.2685, 0.366]], "relaxed_in": "r²SCAN", "starting_structure": "a calculated one from the Materials Project"}, "values": {"host_band_gap_eV": 7.19, "stable_charges": [0, -1], "further_charges_may_be_stable": true, "transition_levels": [{"charges": "0/-1", "above_valence_band_eV": 1.25, "below_conduction_band_eV": 5.94}]}, "ground_state": {"method": "r²SCAN", "program": "our DFT code", "energy_above_hull_meV_per_atom": 8, "magnetic_order": "none"}, "notes_on_the_results": {"notes": ["VASP then ran HSE06 on two of the defect's structures and on the perfect cell, with the atoms held. Those are the states that were stable in r²SCAN or might become so, and the hybrid hasn't tested any other charge. The valence-band top is the perfect cell's highest level, moved by r²SCAN's step from its k-point to the true top, and the gap of 7.2 eV is HSE06's by our DFT code.", "As the Fermi level rises through the gap, the defect's charge goes from 0 to −1. (0/−1) lies 1.25 eV above the valence-band top and 5.94 eV below the conduction-band bottom. No positive state was found to be stable in the gap (but no starting structure put a second hole into the first one's distortion).", "Counting from the valence-band top, the study from r²SCAN's energies, in the same gap, has (0/−1) at 2.30 eV. That study's energy at a charge of 0 isn't plain r²SCAN's, whose self-interaction tends to spread a carrier. The trapped hole's energy is taken from its orbital, as calculated in the same structure without that carrier.", "At a charge of −1, it has 5 O at 1.86 to 2.03 Å, where Al had 5 O at 1.74 to 1.91 Å. At a charge of 0, with one unpaired electron and 80% of the atoms' spin on one O, it has 5 O at 1.92 to 1.99 Å, where Al had 5 O at 1.74 to 1.91 Å.", "With self-interaction taken out, the study in r²SCAN traps a hole 2.30 eV from the valence-band top, at a charge of 0. Methods can differ by half an eV or more on such a carrier, even on one structure.", "HSE06 often makes so wide a gap too narrow, by a few tenths of an eV or, in the widest, by over 2 eV, so levels may lie further from one edge or both than is given, and one just inside the true gap may be missed."]}, "run_times": {"this_property": ["Our DFT code, r²SCAN single point (22 atoms, 45 k-points): 8 s on 4 vCPUs (AMD EPYC).", "Our DFT code, HSE06 single point (22 atoms, 30 k-points): 32 s on 16 vCPUs (AMD EPYC).", "Our DFT code, r²SCAN single point with band energies (22 atoms, 108 k-points, bands at 4 k-points): 6 s on 16 vCPUs (AMD EPYC).", "Our DFT code, r²SCAN DFPT Γ-point phonons, permittivity and Born charges with their ground state (22 atoms, 45 k-points, further k-points of its own for the field's response): 4 s on one H100 GPU.", "pydefect, finite-size charge corrections, 17 runs: 2 to 3 s each on 4 vCPUs, summing to 40 s.", "Its runs, timed or not, include those on the perfect crystal, and the semilocal search for the defect's structures."]}}